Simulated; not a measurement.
{"material": "amorphous Ge₂₄Sn₁₁Se₃₈Te₂₇", "nominal_atomic_percent": {"Ge": 24.0, "Se": 38.0, "Sn": 11.0, "Te": 27.0}, "how_its_cells_were_made": "A learned potential (a NEP) cooled 6 melts of about 100 atoms (starting temperature 1200 K) at 0.7 K/ps, under 0.3 GPa, and another, PET-MAD, annealed them. VASP, in r²SCAN+rVV10 without spin, then relaxed each glass's atoms and volume at 0 K. The melts were cooled under a load, which was chosen to bring six trial glasses near their measured densities. So fast a quench leaves more disorder than a real glass has, and the composition may really crystallise or unmix.", "cell": "Number 2 of 6. One cell's values scatter about the glass's.", "atoms_in_the_cell": {"Ge": 24, "Se": 38, "Sn": 11, "Te": 27}, "structure": {"method": "A learned potential's quench, last relaxed in r²SCAN+rVV10 by our DFT code.", "cubic_cell_side_angstrom": 14.664, "positions_angstrom": {"Ge": [[12.53, 6.41, 12.36], [3.79, 3.92, 2.71], [8.52, 0.27, 5.3], [10.13, 4.79, 11.01], [0.33, 13.85, 10.45], [11.94, 11.55, 12.01], [7.34, 6.64, 8.86], [8.58, 1.77, 10.25], [7.97, 7.57, 2.07], [7.1, 1.9, 8.27], [4.89, 3.9, 10.43], [2.98, 7.96, 12.83], [13.34, 4.09, 5.99], [1.96, 5.49, 14.48], [11.12, 0.06, 2.25], [5.67, 10.44, 14.37], [11.25, 6.44, 3.65], [10.3, 13.92, 10.83], [13.7, 11.58, 2.97], [9.31, 10.66, 14.54], [5.04, 9.83, 3.47], [4.98, 8.8, 7.06], [12.2, 9.73, 5.75], [2.32, 4.45, 6.18]], "Se": [[4.05, 5.89, 13.37], [8.78, 6.1, 3.74], [9.41, 9.41, 2.05], [6.0, 10.46, 5.63], [13.63, 13.15, 4.74], [8.47, 2.4, 6.4], [13.47, 9.36, 3.77], [5.95, 6.14, 10.77], [0.43, 5.49, 5.06], [11.41, 4.17, 4.66], [10.76, 11.77, 9.93], [12.37, 4.16, 11.52], [2.34, 5.74, 2.15], [13.27, 0.97, 1.66], [5.64, 7.7, 2.65], [8.04, 14.4, 11.3], [10.2, 7.03, 11.83], [13.58, 10.14, 7.66], [2.55, 1.93, 2.86], [11.29, 13.62, 12.97], [10.31, 11.09, 5.6], [10.77, 0.6, 4.54], [6.21, 6.73, 6.77], [6.86, 0.26, 3.63], [4.32, 4.71, 4.9], [11.39, 7.51, 6.1], [5.45, 3.56, 8.12], [11.45, 9.74, 13.44], [8.44, 3.45, 11.97], [2.71, 14.05, 10.26], [8.37, 8.82, 8.9], [7.73, 6.6, 14.56], [10.83, 1.22, 9.57], [13.2, 4.41, 8.3], [0.88, 7.53, 13.91], [13.8, 14.19, 8.45], [14.37, 0.98, 11.81], [3.48, 9.59, 14.52]], "Sn": [[10.92, 7.8, 9.1], [8.7, 8.82, 5.84], [4.37, 1.1, 5.21], [11.95, 2.23, 14.07], [8.04, 2.72, 2.92], [3.08, 12.15, 12.35], [0.04, 12.32, 6.9], [0.17, 3.38, 2.54], [14.5, 13.63, 14.21], [2.49, 1.5, 12.15], [14.38, 6.82, 7.98]], "Te": [[2.66, 5.95, 8.31], [5.91, 14.28, 7.86], [1.0, 11.47, 1.37], [11.49, 12.22, 1.66], [6.01, 12.13, 12.47], [2.7, 14.3, 14.35], [5.86, 11.75, 1.93], [0.59, 3.35, 14.12], [14.2, 1.71, 5.38], [2.62, 8.23, 6.17], [8.29, 13.07, 7.12], [5.51, 1.94, 11.97], [9.33, 1.09, 0.66], [9.57, 5.16, 8.42], [14.02, 7.8, 10.77], [12.62, 6.54, 0.33], [5.07, 9.89, 9.48], [2.44, 9.63, 3.69], [5.86, 3.74, 1.23], [2.62, 8.98, 10.36], [3.19, 13.27, 4.39], [2.24, 3.92, 10.38], [1.72, 2.01, 7.02], [10.85, 4.49, 0.77], [2.83, 12.36, 6.93], [14.57, 11.5, 11.68], [7.5, 8.82, 13.34]]}}, "density": {"method": "The volume that VASP's r²SCAN+rVV10 gave after the learned potential's quench.", "known_error": "It was about 4% under the measured density in 32 chalcogenide glasses and films.", "g_per_cm3": 5.0}, "thermal_conductivity": {"method": "Calculated by the harmonic theory of Allen and Feldman, in r²SCAN+rVV10 without spin, by our plane-wave PAW DFT code. That relaxed the cell's atoms again at its volume, to 0.003 eV/Å, and found its force constants by perturbation theory, at 300 eV and Γ. They were interpolated to 4×4×4 wavevectors. The long-ranged forces of the Born charges are left out in this cell, and the levels there are smeared by 0.05 eV. A mode's diffusivity sums its couplings to the others by the heat flux, and we gave that sum's delta function a Gaussian's standard deviation of 0.34 meV, which is four spacings of the lower half of the modes. The modes have Bose–Einstein statistics, and the structure is frozen at every temperature. Anharmonicity, the long free paths of sound waves, any electrons' heat and a film's interfaces are left out.", "known_error": "It usually reads low, and it failed its check on changes. For about 35 chalcogenide glasses and films at room temperature, it gave a median of about 0.75 of the measured value, and 0.6 to 1.15 for eight in ten. Most bulk selenides read about 0.7, as did Ge₂Sb₂Te₅, the best-measured film, while one laboratory's films and two Te-rich glasses mostly read high. It followed the changes among bulk Ge–Ga–Se glasses, but among like tellurides it did worse than assuming none. Other temperatures are unchecked, and many such glasses soften or crystallise below 600 K.", "at_300_k_w_per_m_k": 0.147, "along_x_y_and_z_at_300_k_w_per_m_k": [0.15, 0.137, 0.155], "by_temperature_w_per_m_k": {"100 K": 0.137, "150 K": 0.143, "200 K": 0.145, "250 K": 0.146, "300 K": 0.147, "400 K": 0.148, "500 K": 0.148, "600 K": 0.148}, "notes_on_the_results": {"cautions": ["Its response to a field was very uneven, or off by over 10% by the program's estimate, so it was run again without the field."]}}, "run_times": ["r²SCAN+rVV10 relaxation, perturbation theory with a field and Allen–Feldman sums in our DFT code (100 atoms): 1,190 s on 16 vCPUs (AMD EPYC).", "r²SCAN+rVV10 relaxation, perturbation theory and Allen–Feldman sums in our DFT code (100 atoms): 988 s on 16 vCPUs (AMD EPYC)."]}